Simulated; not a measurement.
{"formula": "BaY5Ag6", "space_group": "Cmmm", "property": "relaxed structure and formation energy", "method": {"name": "r²SCAN", "program": "dft", "known_error": "On alloys and other crystals with few anions or none in our tests, it missed measured formation enthalpies by 0.05 eV per atom and volumes by 1.5% on average. Its competing phases and elements may have used any of our builds. Put on one zero, their energies agreed within 0.13 meV per atom in nine of ten, but about one magnetic run in fifty ended in another state."}, "notes": ["The hull is built from a list of measured and predicted phases of these elements, in the same method. Most of those were relaxed by a learned potential and then loosely by DFT, which in a few left the potential's cell as it was.", "In our tests the cohesive energies of 22 transition metals missed by 0.4 eV per atom on average, and a compound carries its elements' errors in proportion.", "The states at the Fermi level are averaged over about 0.1 eV.", "A label such as Y1 counts that element's sites, in the structure's order.", "The formation energy is relative to bcc Ba, hcp Y (ferromagnetic in r²SCAN, unlike the real metal; the moments lower that metal by about 40 meV per Y atom) and fcc Ag.", "Our list of phases has no other structure of this formula, so none was compared."], "values": {"formation_energy_eV_per_atom": -0.253, "energy_above_hull_meV_per_atom": 61, "cohesive_energy_eV_per_atom": 3.57, "band_gap_eV": 0.0, "states_at_fermi_level_per_eV_per_atom": 0.64, "unenhanced_sommerfeld_coefficient_mJ_per_K2_per_mol_of_atoms": 1.51, "density_g_per_cm3": 6.75, "volume_Å3_per_atom": 25.21, "magnetic_order": "none", "dimensions_of_bonding": 3, "is_polar": false, "nearest_neighbours_Å": {"Y–Ag": 3.04, "Ba–Ag": 3.33}, "neighbours": {"Ba": "8 Ag (4 at 3.33 and 4 at 3.39 Å) and 6 Y (2 at 3.70 and 4 at 3.72 Å)", "Y1": "8 Ag (4 at 3.07 and 4 at 3.28 Å), 4 Y at 3.67 Å and 2 Ba at 3.70 Å", "Y2": "8 Ag (2 at 3.10, 4 at 3.25 and 2 at 3.38 Å), 4 Y (2 at 3.62 and 2 at 3.70 Å) and 2 Ba at 3.72 Å", "Y3": "8 Ag (2 at 3.04, 2 at 3.06 and 4 at 3.14 Å) and 6 Y (2 at 3.67, 2 at 3.70 and 2 at 3.73 Å)", "Ag1": "6 Y (2 at 3.06, 2 at 3.07 and 2 at 3.38 Å), 1 Ag at 3.26 Å and 2 Ba at 3.33 Å", "Ag2": "7 Y at 3.04 to 3.28 Å, 1 Ba at 3.39 Å and 3 Ag (2 at 3.48 and 1 at 3.50 Å)"}, "lowest_mixture_of_other_formulas": [{"formula": "YAg", "space_group": "Pm-3m", "share_of_atoms": 0.833, "formation_energy_eV_per_atom": -0.323, "structure_is_from": "the Materials Project"}, {"formula": "BaAg", "space_group": "Pnma", "share_of_atoms": 0.167, "formation_energy_eV_per_atom": -0.267, "structure_is_from": "the Materials Project"}], "energy_above_that_mixture_meV_per_atom": 61}, "structure": {"cell": {"a": 5.2, "b": 15.708, "c": 7.406}, "sites": [["Ba", "2a", 0, 0, 0], ["Y", "2d", 0, 0, 0.5], ["Y", "4i", 0, 0.3302, 0], ["Y", "4j", 0, 0.335, 0.5], ["Ag", "4l", 0, 0.5, 0.2799], ["Ag", "8n", 0, 0.1766, 0.2634]], "relaxed_in": "r²SCAN", "before_relaxation": {"source": "a guess, made by putting other elements into a known structure and scaling its cell", "space_group": "Cmmm", "cell": {"a": 5.247, "b": 15.801, "c": 7.407}, "sites": [["Ba", "2a", 0, 0, 0], ["Y", "2d", 0, 0, 0.5], ["Y", "4i", 0, 0.334, 0], ["Y", "4j", 0, 0.3341, 0.5], ["Ag", "4l", 0, 0.5, 0.2579], ["Ag", "8n", 0, 0.1699, 0.2531]]}}, "notes_on_the_results": {"notes": ["DFT reaches this structure both by itself and after a learned potential has taken the relaxation's first steps. No distortion of lower symmetry was looked for, except any that an order of spins or orbitals brings, so the crystal may be unstable against one.", "No lower state came from starting with parallel or opposed spins."]}, "run_times": {"relaxation_and_ground_state": ["The learned potential PET-MAD, first guess at the structure, which DFT may not use (12 atoms): 21 s on 4 vCPUs (AMD EPYC).", "r²SCAN single point, 11 runs (12 atoms): from 12 s (120 k-points, light settings) to 49 s (120 k-points, spin-polarised, light settings) on 4 vCPUs (AMD EPYC), summing to 5.5 min.", "r²SCAN single point (12 atoms, 320 k-points): 10 s on 16 vCPUs (AMD EPYC).", "r²SCAN relaxation, 2 runs (12 atoms, 4 steps): 15 s (144 k-points) and 22 s (320 k-points) on 16 vCPUs (AMD EPYC).", "r²SCAN relaxation (12 atoms, 48 k-points, 4 steps): 23 s on 4 vCPUs (AMD EPYC).", "r²SCAN single point with band energies (12 atoms, 144 k-points, bands at 134 k-points): 17 s on 16 vCPUs (AMD EPYC).", "Together these used 42 vCPU-minutes."]}}